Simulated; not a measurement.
{"fragment": "SiCl4", "formula": "SiCl4", "covered_by": "Ir*, 30 in the cell, or 19.1 a nm²", "face": "IrSi(011)", "about": "Part of a network of reactions for the thermal atomic layer deposition of IrSi on itself. The slab was cut from the crystal at rev-vdW-DF2's lattice (a = 5.556, b = 3.295, c = 6.265 Å), and is 7.4 Å thick, with its lowest 50% of atoms held and Si outermost. In rev-vdW-DF2 it had the lowest surface energy, by only 1 to 3%, of 38 endings of 9 low-index faces that aren't polar, each in its smallest cell, at chemical potentials midway between those of the film's equilibria with its two neighbouring solids. In rev-vdW-DF2's tests of this slab with Cl, CO and an adatom, a finer k-mesh than the energies' moved an energy of adsorption by up to 0.03 eV (1.6%), and more held layers by 0.07 eV (4.1%), where the percentages are of those energies' mean size.", "method": "Plane-wave PAW DFT in our DFT code. rev-vdW-DF2 made the structures and vibrations, from starts that learned potentials proposed, and r²SCAN+rVV10, optB88-vdW and RPBE are single points on those structures. optB88-vdW is close kin to rev-vdW-DF2, so their agreement shows little. RPBE has no dispersion, so it binds large fragments too weakly, to the slab and to each other. A star marks what is adsorbed. Energies are electronic, with no zero-point energy unless they say so. PET-MAD ran with D3 dispersion. The slab is Ir48Si48, with its lowest 48 atoms held, in a cell of 1.57 nm² by 30 Å, with a dipole correction. Its k-mesh is 2×2 shifted for structures and 2×2 shifted for energies, which are extrapolated from a Gaussian smearing of 0.2 eV. Each energy had a search for lower electronic states. rev-vdW-DF2's also tested for a magnet, and the other methods have spin only where it found one. In a bond or a structure the slab's atoms are marked (s) and the layer's (l), and z is from the slab's highest atom under the layer alone. Atoms count as bonded within 1.22 times the sum of their covalent radii plus 0.1 Å, and hollows of different stacking aren't told apart. Wavenumbers are with the slab held still, so by the reduced mass the stretch of a bond to one of its atoms is too low, by up to about half where that atom is much the lighter. The layer is held still too, so the stretch of a heavy atom's bond to one of its light atoms can be several times too low. The layer serves as the surface. Its atoms stay near their places in the lowest arrangement found in which all touch the slab, and none of the slab's moves by over about 1.8 Å. Each energy is taken against that layer alone. Whatever the equation names is added to the whole layer. Whether such a layer would form, or last at a process's temperature, isn't tested here.", "the_layer_alone_in_rev-vdW-DF2": {"copies_by_their_bonds": {"Ir to 1 Si": 10, "Ir to 1 Ir and 2 Si": 6, "no bond to the slab": 4, "Ir to 1 Ir": 2, "Ir to 1 Ir and 1 Si": 2, "Ir to 2 Ir and 1 Si": 2, "Ir to 4 Ir and 2 Si": 2, "Ir to 4 Ir and 3 Si": 2}, "contacts_of_bonding_length_between_copies": {"Ir–Ir": 92}}, "known_errors": ["Against 9 binding energies of H, O and small molecules on Ru, Rh and Ir, derived from measurements, the mean absolute error was 0.33 eV (29% of the mean size) in rev-vdW-DF2, 0.49 (43%) in r²SCAN+rVV10, 0.33 (29%) in optB88-vdW and 0.29 (25%) in RPBE. In rev-vdW-DF2, all of them were too strong. RPBE's error is mostly that of NH₃ and two alkanes, which it binds too weakly or not at all. In rev-vdW-DF2, 7 differences between them of over 0.2 eV (0.61 on average) were 25% off, and 100% had the right sign. So rev-vdW-DF2 missed our pass mark (0.2 eV and 25%, with differences under 50% off and 85% right in sign). Trends between faces are barely tested. No measured case had a halogen, a precursor or a large ligand, or was on Mo or a compound.", "That check is of clean faces. Among spectators only two values were checked, water's binding among O on Ru and CO's barrier to burning among O on Rh (with 0.44 of a layer, against the measured 0.5), and the mean absolute error was 0.18 eV (20% of the mean size) in rev-vdW-DF2, 0.33 (37%) in r²SCAN+rVV10, 0.18 (21%) in optB88-vdW and 0.27 (30%) in RPBE. These are too few for a pass.", "A lower arrangement may exist. A fragment that is no step's reactant has seldom had such a start.", "Of 161 random states and tops on covered faces, a search twice as long from another seed found one lower by over 0.1 eV for 29 (18%), by 1.12 eV at most, and only a higher one for 25. It found one for 1 of the 2 that had none.", "In 14 random cases with no spin in the narrower cells, VASP's r²SCAN+rVV10 gave the saddles' heights over their two ends within 0.008 eV of this program's on average (1.0% of their mean size), and 0.04 eV at worst."], "search": "The learned potential PET-MAD relaxed 112 starts, and then 96 changes to the lowest. The starts brought the free molecule down onto the layer, so a lower form may lie behind a barrier. Another learned potential relaxed the lowest again, with more starts. DFT relaxed 5 of the proposed structures.", "reaction": "SiCl4(g) → SiCl4*", "its_energy_eV": {"covered": {"rev-vdW-DF2": -0.65, "r²SCAN+rVV10": -0.82, "optB88-vdW": -0.71, "RPBE": 0.28, "range": "1.10 eV, 179% of their mean size (0.17 eV without RPBE)", "signs": "differ, but only by RPBE's"}, "clean": {"rev-vdW-DF2": -0.44, "r²SCAN+rVV10": -0.52, "optB88-vdW": -0.55, "RPBE": 0.28}}, "rise_from_the_clean_face_eV": {"rev-vdW-DF2": -0.22, "r²SCAN+rVV10": -0.3, "optB88-vdW": -0.16, "RPBE": 0.0, "range": "0.30 eV, 176% of their mean size (0.14 eV without RPBE)", "signs": "too near zero to tell"}, "in_rev-vdW-DF2": {"bonded": "Cl to 1 Ir", "bonded_on_the_clean_face": "no bond to the slab", "bonds_to_the_slab_Å": {"Cl1–Ir(l)": [2.57]}, "own_bonds_Å": {"Cl1–Si2": 2.09, "Si2–Cl3": 2.02, "Si2–Cl4": 2.03, "Si2–Cl5": 2.04}, "bader_charge_e": 0.07, "bader_charges_e": {"Cl1": -0.66, "Si2": 2.84, "Cl3": -0.71, "Cl4": -0.7, "Cl5": -0.7}, "work_function_eV": {"the_layer_alone": 5.57, "with_it": 4.99}, "wavenumbers_cm-1": "19 23 26 42 58 74 140 153 198 204 209 378 521 582 604", "structure_Å": "Cl1 0.00 0.00 5.09; Si2 1.40 -1.39 5.78; Cl3 0.79 -3.26 5.32; Cl4 1.52 -1.13 7.79; Cl5 3.21 -1.00 4.92; Ir(l) 0.12 0.48 2.57"}, "notes": ["SiCl4* is bound differently on the clean face (no bond to the slab), so the two faces' values are of unlike states."], "doubts": ["Some of these results are doubtful; see the notes after them."], "notes_on_the_results": {"doubts": ["SiCl4* moves distant atoms of the slab or the layer by up to 0.66 Å, so its energy may include a change of the face itself."]}, "run_times": ["a search for a fragment's layers with the learned potential PET-MAD (132 atoms): 4,849 s on 16 vCPUs (AMD EPYC).", "anneals by molecular dynamics, and relaxations with a learned potential, and not DFT (126 atoms): 136 s on one shared H100.", "relaxations with a learned potential, and not DFT, 2 runs (126 to 131 atoms): 2 to 9 s each on one shared H100.", "rev-vdW-DF2 relaxation of a slab in our DFT code, 10 runs (126 to 131 atoms): 370 to 1,549 s each on 16 vCPUs (AMD EPYC, Intel Xeon).", "rev-vdW-DF2 single point on a slab in our DFT code, with a search for lower electronic states, 4 runs (126 to 131 atoms): 89 to 570 s each on 16 vCPUs (AMD EPYC).", "a search for a fragment's poses with the learned potential PET-MAD (131 atoms): 665 s on 16 vCPUs (AMD EPYC).", "r²SCAN+rVV10 single point on a slab in our DFT code, with a search for lower electronic states, 2 runs (126 to 131 atoms): 433 to 501 s each on 16 vCPUs (Intel Xeon).", "optB88-vdW single point on a slab in our DFT code, with a search for lower electronic states, 2 runs (126 to 131 atoms): 70 to 79 s each on 16 vCPUs (AMD EPYC).", "RPBE single point on a slab in our DFT code, with a search for lower electronic states, 2 runs (126 to 131 atoms): 46 to 107 s each on 16 vCPUs (AMD EPYC).", "rev-vdW-DF2 force constants of an adsorbate by finite differences in our DFT code (131 atoms): 1,397 s on 16 vCPUs (Intel Xeon)."]}